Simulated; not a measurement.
{"formula": "ZnInMoO4", "space_group": "Imma", "property": "a calculation that gave no result", "of": {"calculation": "magnetocrystalline anisotropy", "settings": {"functional": "r2SCAN", "self-consistent": false}}, "method": {"name": "magnetocrystalline anisotropy, for the crystal as relaxed in r²SCAN+U (U = 2.7 eV on Mo)", "program": "dft"}, "notes": ["The remaining notes are on the crystal's structure and ground state.", "The gap in r²SCAN+U may be too narrow, but a U on Mo or W can also open a gap in a crystal that is really a metal.", "r²SCAN+U can choose the wrong magnetic order, or give one to a crystal that really has none."], "caution": "The crystal's structure or ground state is in some doubt; see the notes after the results.", "structure": {"cell": {"a": 6.348, "b": 6.091, "c": 8.958}, "sites": [["Zn", "4e", 0, 0.25, 0.6232], ["In", "4c", 0.25, 0.25, 0.25], ["Mo", "4a", 0, 0, 0], ["O", "8h", 0, 0.0087, 0.2392], ["O", "8i", 0.2399, 0.25, 0.006]], "relaxed_in": "r²SCAN+U (U = 2.7 eV on Mo)", "starting_structure": "a calculated one from the Alexandria database"}, "ground_state": {"method": "r²SCAN+U", "program": "dft", "energy_above_hull_meV_per_atom": 26, "magnetic_order": "antiferromagnetic"}, "notes_on_the_results": {"notes": ["The anisotropy is not settled, since second variation couldn't be solved, and self-consistent runs alone aren't made for an order of so low a symmetry. The finest k-mesh has 64 points, with a smearing of 0.05 eV.", "The remaining notes are on the crystal's structure and ground state.", "A U works against bonds between atoms of Mo or W, and favours moments in their place. In this crystal, atoms of Mo or W have moments, and their polyhedra share edges or faces. Not all such neighbours really bond. But if these do, their moments, their couplings and the gap may be false, and a form with shorter bonds may be more stable. An oxide may also seem much more stable than it is: of 36 with such moments, the U lowered the energy above the hull in 28, and by over 100 meV per atom in 11."]}, "run_times": {"this_calculation": ["r²SCAN single point with force-theorem magnetic anisotropy, stopped by an error (28 atoms, 30 k-points, spin-polarised): 38 s on 16 vCPUs (AMD EPYC).", "r²SCAN single point, 2 runs (28 atoms, spin-polarised): 21 s (30 k-points) and 24 s (64 k-points) on 16 vCPUs (AMD EPYC).", "pymatgen, Ewald sums of magnetic dipoles: 1 s on 4 vCPUs (AMD EPYC).", "Together these used 22 vCPU-minutes."]}}